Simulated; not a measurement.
{"film": "amorphous In–Ga–Zn oxide (In:Ga:Zn = 2:2:1)", "defect": "one added H", "method": "Plane-wave PAW DFT in VASP 6.6.1, with the potentials In_d, Ga_d_GW, Zn, O and H, at 450 eV, in a periodic amorphous cell of about 72 metal atoms, made self-consistent at the one k-point (¼, ¼, ¼). Each run begins with a rough one in PBEsol, which in a charged cell gives a BRMIX warning, as it starts from neutral atoms. Every run is a single point at a structure that r²SCAN relaxed in our DFT code, in a cell that a learned potential had quenched. A defect's structure is a minimum from a search about one site. It needn't be the lowest there, nor its charge the stable one. The cell has one defect for about 100 O, and a uniform background cancels any charge. Its O are matched to the perfect film's by the least movement, which also names any vacant site, and a distance from the defect is from the nearest of that site and its H. r²SCAN and LAK are meta-GGAs, and HSE06 is a screened hybrid. A quadrupole coupling, as NMR sees it, is C_Q = eQV_zz/h, where V_zz is the largest principal value in size of the electric field gradient at the nucleus, with the atoms at rest and no spin. η is that tensor's asymmetry, from 0 to 1, and near 1 the sign of C_Q means little. Q is 2.85783 for ²H, −25.58 for ¹⁷O, 772 for ¹¹⁵In, 107 for ⁷¹Ga and 122 for ⁶⁷Zn, in mb (Pyykkö, Mol. Phys. 116, 1328, 2018), the last good to 8%. The cores are frozen, so their polarisation is left out. The atoms described are any H, any hydroxyl's O, the nearest metal to any H on metal and, where electrons are trapped, the nearby metal or pair of metals whose spheres gain most s electrons in r²SCAN. Beside an H, those must also match the metals that hold the electrons in our DFT code. If that leaves no O or no metal, the most changed one is added, which is that within 4 Å whose 1s level the defect moves most, up or down. In, Ga and Zn count as bonded to O within 2.65, 2.35 and 2.5 Å, and to H within 2.45, 2.2 and 2.25, and H to O within 1.3.", "film's_making": "The film is modelled by 8 cubic, periodic and stoichiometric cells of 168 atoms, with no surface and no hydrogen of their own. A learned potential cooled each from a melt, at 10 K/ps from 1,900 to 700 K, at no pressure. r²SCAN relaxed the cells to zero pressure, though a cube keeps a shear stress of about 1 GPa, and aged them: it put a vacancy (neutral, and +2) or a proton at each O, or a hydride beside each metal atom, relaxed, undid that and relaxed again, and kept any form that was over 0.04 eV lower with no O–O or metal–metal bond. A wider search can still find lower ones. A sputtered or ALD film isn't made so, and its structure may differ.", "known_errors": "Against PySCF's r²SCAN with all electrons in 11 small molecules, the gradients at In, Ga and Zn were on average 10 to 12% too small with the usual potentials, and 2 to 4% with semicore ones, which free the next s and p shells. With either they were about 4% too small at O, and 3% too large at H. In four cells of amorphous InGaZnO₄, semicore potentials raised In's by 10%, Ga's by 9% and Zn's by 4%. No value here is corrected for that. In five defects' cells with the usual potentials, a cutoff of 600 eV or four k-points moved an element's in r²SCAN by under 1% on average. No larger cell was tried, and no second code has repeated a film.", "lab_check": "Against seven measured couplings of Zn, Ga and O in crystalline oxides and hydroxides, r²SCAN's median miss was 20%, which misses our bar of 15%, LAK's 20% and HSE06's 18%. r²SCAN's were 20 to 26% too small at three Ga, 43% at the one Zn, and up to 17% too large at three O. With semicore potentials, which we tried afterwards, its median miss was 18%. We found none at In or H, or in a film.", "series": "Quadrupole couplings: added H atoms in amorphous In–Ga–Zn oxide (In:Ga:Zn = 2:2:1)", "cell": {"name": "cell 3, site 80", "atoms_with_no_defect": "In28 Ga28 Zn14 O98", "side_Å": 12.84, "film's_density_g/cm³": 5.88}, "charge": "+1", "hydrogen_is": "a hydroxyl", "atoms_within_4_Å_of_the_defect_or_described_below,_by_their_numbers_in_this_cell,_xyz_in_Å": "H 168: 0.00 0.00 0.00; O 121: -0.60 0.09 0.79; O 80: 0.97 0.19 -1.40; Ga 43: -2.33 0.58 0.19; In 4: 0.66 1.26 2.10; O 105: 0.37 2.63 0.12; Ga 52: -0.28 -0.42 -2.65; Ga 28: 1.57 1.98 -1.28; O 157: -1.50 -1.55 -1.86; O 97: 1.75 -0.52 2.22; O 152: -2.11 1.35 -1.44; O 110: 0.91 -2.90 -0.62; In 18: -1.24 -2.95 -0.35; In 0: 2.31 -1.65 -1.67; O 138: -3.04 -0.99 0.80; O 147: 2.98 1.66 0.09; Zn 61: -0.98 2.92 -1.47; O 136: -0.53 0.01 3.62; In 5: -2.06 -1.40 2.74; O 148: -1.27 -3.07 1.72; O 158: -2.97 1.96 1.28; O 119: 3.67 -1.05 -0.17; Ga 33: 3.44 -0.70 1.60; O 78: 0.93 -1.63 -3.41", "nuclei": [{"nucleus": "²H of atom 168", "is": "a hydroxyl's H", "neighbours_(and_how_many_O_each_metal_has)": "nearest O at 0.994 and 1.72 Å; its O has Ga at 1.89 Å (4 O), In at 2.17 Å (6 O)", "C_Q_MHz": {"r²SCAN": 0.207, "LAK": 0.205, "HSE06": 0.207}, "η": {"r²SCAN": 0.1, "LAK": 0.1, "HSE06": 0.1}}, {"nucleus": "¹⁷O of atom 121", "is": "a hydroxyl's O", "neighbours_(and_how_many_O_each_metal_has)": "Ga at 1.89 Å (4 O), In at 2.17 Å (6 O); H at 0.994 Å", "from_the_defect_Å": 0.99, "in_the_perfect_film": "Ga at 1.88 Å (4 O), In at 2.08 Å (4 O), In at 2.15 Å (6 O), In at 2.40 Å (6 O)", "moved_from_there_Å": 0.41, "in_the_perfect_film_in_r²SCAN": {"C_Q_MHz": 2.67, "η": 0.4}, "C_Q_MHz": {"r²SCAN": 5.17, "LAK": -5.26, "HSE06": 5.3}, "η": {"r²SCAN": 0.94, "LAK": 0.92, "HSE06": 0.9}}, {"nucleus": "¹¹⁵In of atom 0", "is": "the most changed metal within 4 Å", "neighbours": "O at 2.12, 2.14, 2.22, 2.23, 2.24 and 2.29 Å; nearest metal Ga at 3.03 Å", "from_the_defect_Å": 3.29, "in_the_perfect_film": "O at 2.09, 2.11, 2.18, 2.18, 2.25 and 2.33 Å; nearest metal Ga at 3.12 Å", "moved_from_there_Å": 0.2, "in_the_perfect_film_in_r²SCAN": {"C_Q_MHz": -149, "η": 0.73}, "C_Q_MHz": {"r²SCAN": 120, "LAK": 118, "HSE06": 127}, "η": {"r²SCAN": 0.9, "LAK": 0.9, "HSE06": 0.91}}], "other_atoms_within_4_Å": {"columns": "the atom (and its neighbours), its distance from the defect in Å, C_Q in MHz in the perfect film in r²SCAN, the same here in r²SCAN, LAK and HSE06, and η here in r²SCAN", "rows": ["O 80 (InGa2) 1.72 3.78 3.66 3.46 3.84 0.74", "Ga 43 (4 O) 2.40 -21.5 -20.5 -20.7 -21.7 0.56", "In 4 (6 O) 2.54 -255 -288 -285 -304 0.66", "O 105 (InGa2Zn) 2.66 3.66 -3.82 -3.65 -3.96 0.92", "Ga 52 (4 O) 2.69 -13.5 11.8 12.1 12.3 0.66", "Ga 28 (5 O) 2.84 9.8 -12.4 -12.5 -12.8 0.64", "O 157 (InGaZn) 2.84 5.03 4.93 4.59 5.14 0.92", "O 97 (In2Ga) 2.88 3.86 5.30 4.96 5.50 0.27", "O 152 (InGaZn) 2.89 4.97 4.64 4.40 4.83 0.95", "O 110 (In2Zn) 3.10 5.67 5.60 5.08 5.88 0.23", "In 18 (5 O, was 4 O) 3.22 349 -287 -285 -304 0.31", "O 138 (InGaZn) 3.30 5.74 5.20 4.96 5.36 0.16", "O 147 (InGa2) 3.41 -4.28 4.05 3.82 4.23 0.96", "Zn 61 (4 O) 3.41 23.6 22.7 23.1 23.0 0.86", "O 136 (In4) 3.66 -2.12 -1.96 -1.94 -2.02 0.91", "In 5 (5 O, was 6 O) 3.70 -238 -216 -214 -225 0.36", "O 148 (In2Ga) 3.74 3.98 3.72 3.31 4.00 0.45", "O 158 (InGa2) 3.79 5.22 5.33 4.92 5.60 0.31", "O 119 (In2Ga) 3.82 4.69 4.44 4.14 4.63 0.73", "Ga 33 (4 O) 3.86 18.0 18.2 18.3 18.8 0.74", "O 78 (InGa2) 3.89 4.43 4.52 4.13 4.78 0.68"]}, "run_times": ["r²SCAN ground state, with core levels and field gradients, in VASP, 2 runs (168 to 169 atoms): 620 to 775 s each on 16 vCPUs (AMD EPYC).", "LAK ground state, with core levels and field gradients, in VASP (169 atoms): 1,104 s on 16 vCPUs (AMD EPYC).", "HSE06 ground state, with core levels and field gradients, in VASP (169 atoms): 3,827 s on 16 vCPUs (AMD EPYC)."]}